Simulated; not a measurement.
{"formula": "La3YSn12", "space_group": "P4/mmm", "property": "relaxed structure and formation energy", "method": {"name": "r²SCAN", "program": "dft", "known_error": "On alloys and other crystals with few anions or none in our tests, it missed measured formation enthalpies by 0.05 eV per atom and volumes by 1.5% on average. Its competing phases and elements may have used any of our builds. Put on one zero, their energies agreed within 0.13 meV per atom in nine of ten, but about one magnetic run in fifty ended in another state."}, "notes": ["A learned potential took the relaxation's first steps, and DFT finished it. No distortion of lower symmetry was looked for, except any that an order of spins or orbitals brings, so the crystal may be unstable against one.", "The values with spin–orbit coupling rest on a further run, with no atom moved. All the others leave it out.", "The hull is built from a list of measured and predicted phases of these elements, in the same method. Most of those were relaxed by a learned potential and then loosely by DFT, which in a few left the potential's cell as it was.", "In our tests the cohesive energies of 22 transition metals missed by 0.4 eV per atom on average, and a compound carries its elements' errors in proportion.", "The states at the Fermi level are averaged over about 0.1 eV.", "A label such as La1 counts that element's sites, in the structure's order.", "The formation energy is relative to double hcp La, hcp Y (ferromagnetic in r²SCAN, unlike the real metal; the moments lower that metal by about 40 meV per Y atom) and grey Sn.", "Our list of phases has no other structure of this formula, so none was compared.", "r²SCAN puts grey tin, the reference for Sn, about 0.1 eV per atom too far below white tin, the metal (against the real difference in Mehl et al., arXiv:2010.07168). So a metal's formation energy can be about 0.1 eV too high for each Sn atom, as our fit to measured intermetallics also finds, with a wide scatter. That changes its energy above the hull only where elemental Sn is a competing phase."], "values": {"formation_energy_eV_per_atom": -0.521, "energy_above_hull_meV_per_atom": 20, "cohesive_energy_eV_per_atom": 3.96, "band_gap_eV": 0.0, "states_at_fermi_level_per_eV_per_atom": 0.64, "unenhanced_sommerfeld_coefficient_mJ_per_K2_per_mol_of_atoms": 1.51, "density_g_per_cm3": 7.37, "volume_Å3_per_atom": 27.19, "magnetic_order": "none", "formation_energy_with_spin_orbit_eV_per_atom": -0.521, "band_gap_with_spin_orbit_eV": 0.0, "states_at_fermi_level_with_spin_orbit_per_eV_per_atom": 0.66, "dimensions_of_bonding": 3, "is_polar": false, "nearest_neighbours_Å": {"Sn–Sn": 3.31, "Y–Sn": 3.31, "La–Sn": 3.38}, "neighbours": {"La1 and La2": "12 Sn at 3.38 to 3.40 Å [cuboctahedron]", "Y": "12 Sn (8 at 3.31 and 4 at 3.39 Å) [cuboctahedron]", "Sn1, Sn3 and Sn4": "4 La at 3.38 to 3.39 Å and 8 Sn at 3.38 to 3.40 Å", "Sn2": "8 Sn at 3.31 Å and 4 Y at 3.39 Å", "Sn5": "2 Y at 3.31 Å, 8 Sn (2 at 3.31, 4 at 3.39 and 2 at 3.40 Å) and 2 La at 3.40 Å [cuboctahedron]"}, "lowest_mixture_of_other_formulas": [{"formula": "La2Sn5", "space_group": "Cmmm", "share_of_atoms": 0.656, "formation_energy_eV_per_atom": -0.641, "structure_is_from": "the Materials Project"}, {"formula": "Y2Sn5", "space_group": "Pmmn", "share_of_atoms": 0.219, "formation_energy_eV_per_atom": -0.549, "structure_is_by_analogy": true}, {"formula": "Sn", "share_of_atoms": 0.125}], "energy_above_that_mixture_meV_per_atom": 20}, "structure": {"cell": {"a": 4.79, "c": 18.964}, "sites": [["La", "1a", 0, 0, 0], ["La", "2g", 0, 0, 0.2525], ["Y", "1b", 0, 0, 0.5], ["Sn", "1c", 0.5, 0.5, 0], ["Sn", "1d", 0.5, 0.5, 0.5], ["Sn", "2h", 0.5, 0.5, 0.2525], ["Sn", "4i", 0, 0.5, 0.1265], ["Sn", "4i", 0, 0.5, 0.3798]], "relaxed_in": "r²SCAN", "before_relaxation": {"source": "a calculated one from the Alexandria database", "space_group": "P4/mmm", "cell": {"a": 4.79, "c": 19.077}, "sites": [["La", "1a", 0, 0, 0], ["La", "2g", 0, 0, 0.2526], ["Y", "1b", 0, 0, 0.5], ["Sn", "1c", 0.5, 0.5, 0], ["Sn", "1d", 0.5, 0.5, 0.5], ["Sn", "2h", 0.5, 0.5, 0.2532], ["Sn", "4i", 0, 0.5, 0.1266], ["Sn", "4i", 0, 0.5, 0.3796]]}}, "notes_on_the_results": {"notes": ["The relaxed crystal is itself among the listed phases, one from Alexandria.", "No moments survive from a start with parallel spins."]}, "run_times": {"relaxation_and_ground_state": ["The learned potential PET-MAD, first guess at the structure, which DFT may not use (16 atoms): 10 s on 4 vCPUs (AMD EPYC).", "r²SCAN single point, 3 runs (16 atoms): from 15 s (72 k-points, light settings) to 31 s (72 k-points, spin-polarised, light settings) on 4 vCPUs (AMD EPYC), summing to 71 s.", "r²SCAN single point (16 atoms, 484 k-points): 20 s on 16 vCPUs (AMD EPYC).", "r²SCAN relaxation (16 atoms, 98 k-points, 4 steps): 12 s on 16 vCPUs (AMD EPYC).", "r²SCAN single point with band energies (16 atoms, 128 k-points, bands at 75 k-points): 21 s on 16 vCPUs (AMD EPYC).", "r²SCAN single point with density of states (16 atoms, 50 k-points, 400-point k-mesh for the density of states): 11 s on 16 vCPUs (AMD EPYC).", "r²SCAN+SOC single point with density of states (16 atoms, 50 k-points, 400-point k-mesh for the density of states): 46 s on 16 vCPUs (AMD EPYC).", "Together these used 35 vCPU-minutes."]}}